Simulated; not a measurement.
{"formula": "Ga2SnGeS6", "space_group": "Fdd2", "property": "relaxed structure and ground state", "method": {"name": "PBE", "program": "dft", "in_general": "The crystal is relaxed with density functional theory in a plane-wave PAW code, using PBE, a GGA functional, with spin. DFT starts from a learned potential's guess (PET-MAD or PET-OMat) where that lies near the starting structure, and from the starting structure too where the guess goes far. A few collinear magnetic orders are tried wherever a moment survives, and the relaxation keeps the starting symmetry unless such an order lowers it. All this is at 0 K, for perfectly ordered crystals, without zero-point energy, spin–orbit coupling, a Hubbard U or long-range dispersion forces."}, "values": {"volume_Å3_per_atom": 25.38, "density_g_per_cm3": 3.42, "formation_energy_eV_per_atom": -0.503, "band_gap_eV": 1.04, "least_direct_gap_eV": 1.04, "magnetic_order": "none"}, "structure": {"cell": {"a": 7.318, "b": 45.897, "c": 12.091}, "sites": [["Ga", "16b", 0.008, 0.184, 0], ["Ga", "16b", 0.0297, 0.1334, 0.2263], ["Sn", "16b", 0.042, 0.3259, 0.0843], ["Ge", "8a", 0, 0, 0.3088], ["Ge", "8a", 0, 0, 0.7988], ["S", "16b", -0.0005, 0.0401, 0.2048], ["S", "16b", 0.0099, 0.3706, 0.9162], ["S", "16b", -0.004, 0.1445, 0.8925], ["S", "16b", 0.0075, 0.2546, 0.1688], ["S", "16b", 0.0122, 0.0391, 0.6856], ["S", "16b", 0.0992, 0.1804, 0.1794]], "relaxed_in": "PBE", "starting_structure": "a calculated one from the Materials Project", "before_relaxation": {"space_group": "Fdd2", "cell": {"a": 7.259, "b": 45.747, "c": 12.06}, "sites": [["Ga", "16b", 0.0099, 0.183, 0], ["Ga", "16b", 0.0344, 0.1339, 0.2278], ["Sn", "16b", 0.0325, 0.3236, 0.0823], ["Ge", "8a", 0, 0, 0.3041], ["Ge", "8a", 0, 0, 0.7956], ["S", "16b", 0.0023, 0.0402, 0.2004], ["S", "16b", 0.0024, 0.3684, 0.9187], ["S", "16b", 0.0046, 0.1435, 0.8942], ["S", "16b", 0.0065, 0.2548, 0.1655], ["S", "16b", 0.0135, 0.0392, 0.6837], ["S", "16b", 0.0911, 0.1813, 0.1804]]}}, "notes_on_the_results": {"notes": ["Relaxed Ga₂SnGeS₆: space group Fdd2, 40 atoms in the primitive cell, 25.38 Å³ per atom, 3.42 g/cm³", "Neighbours: Ga1 and Ga2 have 4 S at 2.23 to 2.37 Å [GaS₄ tetrahedron, angles 97 to 121°]. Sn has 6 S at 2.85 to 3.44 Å [1 more S at 3.58 Å]. Ge1 and Ge2 have 4 S at 2.23 to 2.32 Å [GeS₄ tetrahedron, angles 102 to 119°]. S1 and S5 have 1 Ge at 2.23 to 2.26 Å, 1 Ga at 2.30 to 2.37 Å (Ge–S–Ga 101 to 107°) and 1 Sn at 2.85 to 3.12 Å. S2 has 2 Ga at 2.32 Å (102° apart) and 2 Sn at 2.90 and 3.36 Å. S3 has 2 Ga at 2.23 and 2.27 Å (103° apart). S4 has 2 Ge at 2.30 and 2.32 Å (105° apart). S6 has 2 Ga at 2.28 and 2.29 Å (104° apart) and 1 Sn at 2.88 Å. The shortest Ga–Sn distance is 3.48 Å, Ga–Ga 3.52 Å, Ga–Ge 3.56 Å, Ge–Ge 3.66 Å and Sn–Ge 3.83 Å.", "DFT ends in this structure both from the starting structure and from a learned potential's guess.", "Formation energy: −0.503 eV per atom, from α-Ga (space group Cmce), grey Sn (space group Fd-3m), Ge (space group Fd-3m) and orthorhombic S₈ (space group Fddd).", "Magnetism: no moments survive from a start with parallel spins.", "Band gap (PBE): 1.04 eV, direct, at Γ."]}, "run_times": {"this_calculation": ["The learned potential PET-MAD, first guess at the structure, which DFT may not use (40 atoms): 12 s on 4 vCPUs (Intel Xeon).", "PBE single point, 2 runs (40 atoms, 15 k-points, spin-polarised): 2.4 to 2.5 min each on 4 vCPUs (Intel Xeon).", "PBE single point (40 atoms, 36 k-points): 15 s on 16 vCPUs (AMD EPYC).", "PBE relaxation, 2 runs (40 atoms, 15 k-points): 23 s (6 steps) and 24 s (8 steps) on 16 vCPUs (AMD EPYC).", "PBE single point with band energies, 3 runs (40 atoms, 15 k-points): from 16 s (bands at 6 k-points) to 34 s (bands at 42 k-points) on 16 vCPUs, summing to 77 s.", "Together these used 57 vCPU-minutes."]}}